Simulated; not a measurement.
{"step": "SiH3Cl* → SiH2Cl* + H*", "covered_by": "PF3*, 2 in the cell, or 1.8 a nm²", "face": "CoSi₂(111)", "about": "Part of a network of reactions for the thermal atomic layer deposition of CoSi2 on itself. The slab was cut from the crystal at rev-vdW-DF2's lattice (a = 5.349 Å), and is 10.7 Å thick, with its lowest 50% of atoms held and Si outermost. In rev-vdW-DF2 it had the lowest surface energy of 18 endings of 9 low-index faces that aren't polar, each in its smallest cell, at chemical potentials midway between those of the film's equilibria with its two neighbouring solids. In rev-vdW-DF2's tests of this slab with Cl, CO and an adatom, a finer k-mesh than the energies' moved an energy of adsorption by up to 0.02 eV (1.6%), a wider cell (where the site was the same) by 0.01 eV (1.2%), and more held layers by 0.09 eV (7.5%), where the percentages are of those energies' mean size.", "method": "Plane-wave PAW DFT in our DFT code. rev-vdW-DF2 made the structures and vibrations, from starts that learned potentials proposed, and r²SCAN+rVV10, optB88-vdW and RPBE are single points on those structures. optB88-vdW is close kin to rev-vdW-DF2, so their agreement shows little. RPBE has no dispersion, so it binds large fragments too weakly, to the slab and to each other. A star marks what is adsorbed. Energies are electronic, with no zero-point energy unless they say so. PET-MAD ran with D3 dispersion. The slab is Co36Si72, with its lowest 54 atoms held, in a cell of 1.12 nm² by 30 Å, with a dipole correction. Its k-mesh is 2×2 shifted for structures and 3×3 shifted for energies, which are extrapolated from a Gaussian smearing of 0.2 eV. Each energy had a search for lower electronic states. rev-vdW-DF2's also tested for a magnet, and the other methods have spin only where it found one. In a bond or a structure the slab's atoms are marked (s) and the layer's (l), and z is from the slab's highest atom under the layer alone. Atoms count as bonded within 1.22 times the sum of their covalent radii plus 0.1 Å, and hollows of different stacking aren't told apart. Wavenumbers are with the slab held still, so by the reduced mass the stretch of a bond to one of its atoms is too low, by up to about half where that atom is much the lighter. The layer is held still too, so the stretch of a heavy atom's bond to one of its light atoms can be several times too low. The layer's copies are spectators, and whatever the equation names is added to them. Every structure has that same count, which stay whole on the slab but are arranged anew, and its energy is taken against the layer alone, as its own search arranged it, which needn't be the lowest way. What is added can squeeze the spectators into the rest of a small cell, which can cost more than on a wide face at this coverage. Only a metal atom that is added, bare or in a complex, may bond to spectators, and not if one of its ligands is their like. Any other bond to one counts as another species, and so as another step. Whether such a layer would form, or last at a process's temperature, isn't tested here. Each reactant and product is at its lowest found, in a cell of its own with the whole layer. But SiH3Cl* was sought by landing the free molecule, so a lower form may lie behind a barrier. A path may pass through such a form, and the values still count from the given one.", "the_layer_alone_in_rev-vdW-DF2": {"copies_by_their_bonds": {"P to 1 Co": 2}}, "search": "The learned potential PET-MAD began 18 scans and 40 guesses with the bonds half made, tried tops in 128 further arrangements of the spectators, and refined the lowest. DFT tried 2 of its lowest paths, and a lower one may exist. Moves between sites, of the spectators too, are taken to be faster than the step.", "known_errors": ["Against 15 barriers of small molecules on Ru, Rh, Ir and NiAl, derived from measurements (three are those of functionals that match molecular beams, one of them RPBE), the mean absolute error was 0.41 eV (46% of the mean size) in rev-vdW-DF2, 0.50 (55%) in r²SCAN+rVV10, 0.35 (39%) in optB88-vdW and 0.16 (18%) in RPBE. On average rev-vdW-DF2 put the 7 from the gas 0.56 eV (77%) too low, the 5 splittings on the surface 0.29 eV (31%) too low and the 3 recombinations 0.28 eV (22%) too high. In rev-vdW-DF2, 29 differences between them of over 0.2 eV (0.87 on average) were 58% off, and 86% had the right sign. So rev-vdW-DF2 missed our pass mark (0.2 eV and 25%, with differences under 50% off and 85% right in sign). RPBE met it. Trends between faces are barely tested. No measured case had a halogen, a precursor or a large ligand, or was on Mo or a silicide.", "That check is of clean faces. Among spectators only two values were checked, water's binding among O on Ru and CO's barrier to burning among O on Rh (with 0.44 of a layer, against the measured 0.5), and the mean absolute error was 0.18 eV (20% of the mean size) in rev-vdW-DF2, 0.33 (37%) in r²SCAN+rVV10, 0.18 (21%) in optB88-vdW and 0.27 (30%) in RPBE. These are too few for a pass.", "A lower arrangement may exist. A fragment that is no step's reactant has seldom had such a start.", "Of 161 random states and tops on covered faces, a search twice as long from another seed found one lower by over 0.1 eV for 29 (18%), by 1.12 eV at most, and only a higher one for 25. It found one for 1 of the 2 that had none.", "In 14 random cases with no spin in the narrower cells, VASP's r²SCAN+rVV10 gave the saddles' heights over their two ends within 0.008 eV of this program's on average (1.0% of their mean size), and 0.04 eV at worst."], "outcome": "The top is a saddle that was converged on DFT's forces, with a negative curvature along its mode. DFT relaxations from its two sides gave the structures before and after it. Those could stop at 0.05 eV/Å, so either may be a shelf and no true minimum. The saddle's mode hardly changes the reacting Si–H distance, so it's mainly another motion, such as a turn, a slide or an approach to the slab.", "top_above_the_reactants_eV": {"covered": {"rev-vdW-DF2": 0.58, "r²SCAN+rVV10": 0.46, "optB88-vdW": 0.65, "RPBE": 0.66, "range": "0.20 eV, 34% of their mean size (0.19 eV without RPBE)"}, "clean": {"rev-vdW-DF2": 0.33, "r²SCAN+rVV10": 0.24, "optB88-vdW": 0.39, "RPBE": 0.4}}, "top_above_the_free_molecule_eV": {"covered": {"rev-vdW-DF2": 0.23, "r²SCAN+rVV10": 0.11, "optB88-vdW": 0.21, "RPBE": 0.8, "range": "0.69 eV, 204% of their mean size (0.12 eV without RPBE)", "signs": "agree"}, "clean": {"rev-vdW-DF2": 0.04, "r²SCAN+rVV10": -0.06, "optB88-vdW": 0.02, "RPBE": 0.54}}, "top_above_the_products_eV": {"covered": {"rev-vdW-DF2": 1.44, "r²SCAN+rVV10": 1.68, "optB88-vdW": 1.32, "RPBE": 1.31, "range": "0.37 eV, 26% of their mean size (0.36 eV without RPBE)"}, "clean": {"rev-vdW-DF2": 1.38, "r²SCAN+rVV10": 1.55, "optB88-vdW": 1.27, "RPBE": 1.22}}, "reaction_energy_eV": {"covered": {"rev-vdW-DF2": -0.86, "r²SCAN+rVV10": -1.22, "optB88-vdW": -0.67, "RPBE": -0.65, "range": "0.57 eV, 67% of their mean size (0.55 eV without RPBE)", "signs": "agree"}, "clean": {"rev-vdW-DF2": -1.05, "r²SCAN+rVV10": -1.31, "optB88-vdW": -0.88, "RPBE": -0.82}}, "rise_of_the_top_from_the_clean_face_eV": {"rev-vdW-DF2": 0.19, "r²SCAN+rVV10": 0.17, "optB88-vdW": 0.19, "RPBE": 0.27, "range": "0.10 eV, 49% of their mean size (0.02 eV without RPBE)", "signs": "agree"}, "rates": {"about": "By transition-state theory, at kT/h over the highest in free energy of the top and the two sides, with no tunnelling, diffusion or count of equivalent paths. Where two fragments meet, a constant is per site, and is to be multiplied by both coverages. The adsorbate's atoms vibrate harmonically on a rigid slab, with imaginary modes and those under 50 cm⁻¹ raised to that, which understates the entropy of what is loosely bound. They leave out the layer's own vibrations and the entropy of its arrangements.", "°C": [200, 300, 400], "forward": {"rev-vdW-DF2_zero_point_change_to_the_top_eV": -0.06, "rev-vdW-DF2_prefactor_over_the_top_at_300_°C_per_s": "3.8e+12", "log10_rate_constant_per_s": {"rev-vdW-DF2": [7.0, 8.0, 8.7], "r²SCAN+rVV10": [8.3, 9.1, 9.7], "optB88-vdW": [6.3, 7.4, 8.2], "RPBE": [6.2, 7.3, 8.1], "range": [2.1, 1.8, 1.6], "range_without_RPBE": [2.0, 1.7, 1.5]}}, "backward": {"rev-vdW-DF2_zero_point_change_to_the_top_eV": -0.03, "rev-vdW-DF2_prefactor_over_the_top_at_300_°C_per_s": "1.1e+14", "log10_rate_constant_per_s": {"rev-vdW-DF2": [-1.1, 1.6, 3.5], "r²SCAN+rVV10": [-3.6, -0.4, 1.8], "optB88-vdW": [0.2, 2.7, 4.5], "RPBE": [0.4, 2.8, 4.5], "range": [4.0, 3.2, 2.7], "range_without_RPBE": [3.8, 3.1, 2.7]}}, "from_the_gas": {"about": "Of an ideal gas that is trapped at every collision, and then either leaves or takes this step, on 15 sites a nm². It assumes a free way to where the path begins, which may be a ready hole in the layer, so the real chance may be orders of magnitude lower.", "collisions_per_site_and_s_at_10_Pa": [9900.0, 9000.0, 8300.0], "log10_chance_per_collision_if_the_way_in_is_free": {"rev-vdW-DF2": [-4.6, -4.1, -3.7], "r²SCAN+rVV10": [-3.4, -3.1, -2.8], "optB88-vdW": [-4.5, -3.9, -3.6], "RPBE": [-10.8, -9.2, -8.0], "range": [7.4, 6.1, 5.2], "range_without_RPBE": [1.2, 1.0, 0.9]}}}, "in_rev-vdW-DF2": {"apart": {"SiH3Cl*": "it lies clear of the slab", "H*": "H to 1 Co and 1 Si", "SiH2Cl*": "Si to 1 Co and 1 Si"}, "along_the_path": {"before": {"eV_against_the_top_on_the_structures_mesh": -0.55, "parting_Si1–H2_Å": 1.49, "bonded": "no bond to the slab"}, "top": {"eV_against_the_top_on_the_structures_mesh": 0.0, "parting_Si1–H2_Å": 1.55, "bonded": "H to 1 Co"}, "after": {"eV_against_the_top_on_the_structures_mesh": -0.84, "parting_Si1–H2_Å": 2.11, "bonded": "Si to 1 Co and 2 Si; H to 1 Co and 1 Si"}}, "at_the_top": {"bonds_to_the_slab_Å": {"H2–Co(s)": [1.84]}, "own_bonds_Å": {"Si1–H2": 1.55, "Si1–H3": 1.49, "Si1–H4": 1.49, "Si1–Cl5": 2.05}, "bader_charge_e": 0.03, "bader_charges_e": {"Si1": 2.62, "H2": -0.6, "H3": -0.62, "H4": -0.62, "Cl5": -0.74}, "work_function_eV": {"the_layer_alone": 5.28, "with_it": 4.91}, "wavenumbers_cm-1": "90i 59i 12 29 51 75 527 531 607 762 795 886 1689 2169 2198", "to_the_nearest_spectators_Å": ["Cl5–F(l) 4.12", "Cl5–F(l) 4.54"], "structure_Å": "Si1 0.00 0.00 2.85; H2 -0.01 0.01 1.30; H3 1.28 0.62 3.30; H4 -1.22 0.72 3.31; Cl5 -0.08 -1.97 3.41; Co(s) -0.01 -0.01 -0.54; F(l) -1.19 -5.86 2.59; F(l) -4.50 -2.60 2.60"}}, "notes": ["In RPBE the reactant lies above the free molecule at this structure, so barriers and rates from that state mean little there."], "doubts": ["The barrier to getting through the layer from the gas has no estimate here, and may be what limits this step."], "run_times": ["a search for a fragment's layers with the learned potential PET-MAD (144 atoms): 6,274 s on 16 vCPUs (AMD EPYC).", "anneals by molecular dynamics, and relaxations with a learned potential, and not DFT (116 atoms): 152 s on one shared H100.", "relaxations with a learned potential, and not DFT (116 atoms): 1 s on one shared H100.", "rev-vdW-DF2 relaxation of a slab in our DFT code, 3 runs (116 atoms): 50 to 92 s each on 16 vCPUs (AMD EPYC).", "rev-vdW-DF2 single point on a slab in our DFT code, with a search for lower electronic states, 4 runs (116 to 121 atoms): 32 to 539 s each on 16 vCPUs (AMD EPYC, Intel Xeon).", "a search for a fragment's poses with the learned potential PET-MAD (113 atoms): 279 s on 16 vCPUs (AMD EPYC).", "a search for a step's saddles with the learned potential PET-MAD, 2 runs (113 to 121 atoms): 3,178 to 3,890 s each on 16 vCPUs (AMD EPYC).", "a search for a fragment's poses among spectators with the learned potential PET-MAD (121 atoms): 710 s on 16 vCPUs (Intel Xeon).", "rev-vdW-DF2 search for a saddle and its ends in our DFT code, with the learned potential PET-MAD choosing the steps (121 atoms): 1,254 s on 16 vCPUs (Intel Xeon).", "r²SCAN+rVV10 single point on a slab in our DFT code, with a search for lower electronic states, 2 runs (116 to 121 atoms): 359 to 388 s each on 16 vCPUs (AMD EPYC, Intel Xeon).", "optB88-vdW single point on a slab in our DFT code, with a search for lower electronic states, 2 runs (116 to 121 atoms): 61 to 147 s each on 16 vCPUs (AMD EPYC, Intel Xeon).", "RPBE single point on a slab in our DFT code, with a search for lower electronic states, 2 runs (116 to 121 atoms): 65 to 74 s each on 16 vCPUs (AMD EPYC, Intel Xeon).", "rev-vdW-DF2 force constants of an adsorbate by finite differences in our DFT code (121 atoms): 1,861 s on 16 vCPUs (Intel Xeon)."]}